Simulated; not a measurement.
{"formula": "KBiP4O12", "space_group": "P2_1", "property": "relaxed structure and formation energy", "method": {"name": "r²SCAN", "program": "dft", "known_error": "On oxides and halides in our tests, it missed measured formation enthalpies by 0.07 eV per atom and volumes by 1% on average. Its competing phases and elements may have used any of our builds. Put on one zero, their energies agreed within 0.13 meV per atom in nine of ten, but about one magnetic run in fifty ended in another state."}, "notes": ["A learned potential took the relaxation's first steps, and DFT finished it. No distortion of lower symmetry was looked for, except any that an order of spins or orbitals brings, so the crystal may be unstable against one.", "The values with spin–orbit coupling rest on a further run, with no atom moved. All the others leave it out. In our tests on four compounds of Pb, formation energies lay 0.12 eV per atom below measured enthalpies on average without the coupling, and 0.03 below with it.", "The hull is built from a list of measured and predicted phases of these elements, in the same method. Most of those were relaxed by a learned potential and then loosely by DFT, which in a few left the potential's cell as it was.", "Without spin–orbit coupling, which lowers free atoms of Tl, Pb, Bi and Po, the cohesive energy is too high.", "A label such as P1 counts that element's sites, in the structure's order.", "The formation energy is relative to bcc K, rhombohedral Bi, black P (measured enthalpies usually start from red P or else from white P, which lies higher) and O₂ molecules.", "With spin–orbit coupling a gap in r²SCAN is usually too narrow, so it needn't be nearer the real one than the gap without."], "caution": "Some of these results are doubtful; see the notes after them.", "values": {"formation_energy_eV_per_atom": -2.253, "energy_above_hull_meV_per_atom": 0, "cohesive_energy_eV_per_atom": 5.07, "band_gap_eV": 5.68, "gap_is_direct": false, "least_direct_gap_eV": 5.73, "density_g_per_cm3": 3.82, "volume_Å3_per_atom": 13.61, "magnetic_order": "none", "formation_energy_with_spin_orbit_eV_per_atom": -2.219, "band_gap_with_spin_orbit_eV": 4.36, "least_direct_gap_with_spin_orbit_eV": 4.41, "dimensions_of_bonding": 3, "is_polar": true, "nearest_neighbours_Å": {"P–O": 1.48, "Bi–O": 2.37, "K–O": 2.74}, "neighbours": {"K": "8 O at 2.74 to 3.05 Å [3 more O at 3.63 to 3.72 Å]", "Bi": "8 O at 2.37 to 2.62 Å", "P1, P2, P3 and P4": "4 O at 1.48 to 1.61 Å", "O1, O3, O4, O5, O8, O9, O10 and O11": "1 P at 1.48 to 1.50 Å, 1 Bi at 2.37 to 2.62 Å and 1 K at 2.74 to 3.05 Å", "O2, O6, O7 and O12": "2 P at 1.59 to 1.61 Å (132 to 141° apart)"}, "shortest_distances_of_other_pairs_Å": {"K–P": 3.26, "K–Bi": 3.94}, "lowest_mixture_of_other_formulas": [{"formula": "BiP3O9", "space_group": "P2_1/c", "share_of_atoms": 0.722, "formation_energy_eV_per_atom": -2.166, "structure_is_from": "the Materials Project"}, {"formula": "KPO3", "space_group": "P2_1/c", "share_of_atoms": 0.278, "formation_energy_eV_per_atom": -2.45, "structure_is_from": "the Materials Project"}], "energy_above_that_mixture_meV_per_atom": -9}, "measured": ["Measured on KBiP4O12 (P21/c): volume 13.50 Å³/atom (diffraction)."], "structure": {"cell": {"a": 7.272, "b": 8.462, "c": 7.969, "beta": 91.81}, "sites": [["K", "2a", 0.2334, 0.0031, 0.2801], ["Bi", "2a", 0.2634, 0.3167, 0.7573], ["P", "2a", 0.0653, 0.9461, 0.9012], ["P", "2a", 0.1177, 0.5767, 0.4003], ["P", "2a", 0.4015, 0.7458, 0.899], ["P", "2a", 0.4987, 0.4718, 0.3775], ["O", "2a", 0.034, 0.7313, 0.3503], ["O", "2a", 0.0396, 0.4402, 0.2777], ["O", "2a", 0.0681, 0.4162, 0.9644], ["O", "2a", 0.1042, 0.5219, 0.5763], ["O", "2a", 0.1828, 0.0891, 0.9281], ["O", "2a", 0.189, 0.7923, 0.8768], ["O", "2a", 0.3272, 0.5862, 0.3482], ["O", "2a", 0.3312, 0.0712, 0.6129], ["O", "2a", 0.4243, 0.5887, 0.8198], ["O", "2a", 0.4604, 0.7718, 0.0784], ["O", "2a", 0.4708, 0.3645, 0.5227], ["O", "2a", 0.4886, 0.3765, 0.2049]], "relaxed_in": "r²SCAN", "before_relaxation": {"source": "a calculated one from the Materials Cloud three-dimensional crystals database, as copied in the data set Massive Atomic Diversity", "space_group": "P2_1", "cell": {"a": 7.285, "b": 8.459, "c": 7.959, "beta": 91.75}, "sites": [["K", "2a", 0.234, 0, 0.2799], ["Bi", "2a", 0.2635, 0.3172, 0.757], ["P", "2a", 0.0659, 0.9463, 0.9016], ["P", "2a", 0.1163, 0.5766, 0.4017], ["P", "2a", 0.4026, 0.7448, 0.8991], ["P", "2a", 0.4985, 0.4728, 0.3791], ["O", "2a", 0.0318, 0.7324, 0.3515], ["O", "2a", 0.0393, 0.4385, 0.2789], ["O", "2a", 0.0684, 0.417, 0.9624], ["O", "2a", 0.1033, 0.5214, 0.5796], ["O", "2a", 0.1845, 0.0904, 0.9284], ["O", "2a", 0.1888, 0.7905, 0.8773], ["O", "2a", 0.3268, 0.5885, 0.3489], ["O", "2a", 0.3299, 0.0725, 0.6112], ["O", "2a", 0.4256, 0.5863, 0.8191], ["O", "2a", 0.4617, 0.7716, 0.0801], ["O", "2a", 0.4707, 0.3649, 0.5262], ["O", "2a", 0.4869, 0.3764, 0.2055]]}}, "notes_on_the_results": {"notes": ["Through its 8 O, Bi shares corners with 8 P. Through its 4 O, each P shares corners with 2 Bi and 2 P (P–O–P 132 to 141°). That count leaves out K.", "Another structure of this formula, a measured one (COD 1531619) in space group P2_1/c, lies 2 meV per atom below the crystal, which counts as a tie, and has nearly the same volume.", "No moments survive from a start with parallel spins.", "The band gap is indirect, from a point near k = (0.3, 0, 0.1) to a point near k = (0, 0.39, 0.5). The least direct gap lies at a point near k = (0.2, 0, 0.26). Here k is in the reciprocal axes of the conventional cell.", "Without spin–orbit coupling, a wide gap in r²SCAN of an oxide of Bi is typically within about 10% of the measured edge of absorption."]}, "run_times": {"relaxation_and_ground_state": ["The learned potential PET-MAD, first guess at the structure, which DFT may not use (36 atoms): 17 s on 4 vCPUs (AMD EPYC).", "r²SCAN single point, 2 runs (36 atoms): 21 s (24 k-points, spin-polarised) and 27 s (90 k-points) on 16 vCPUs (AMD EPYC).", "r²SCAN single point (36 atoms, 16 k-points): 22 s on 4 vCPUs (AMD EPYC).", "r²SCAN relaxation (36 atoms, 24 k-points, 8 steps): 27 s on 16 vCPUs (AMD EPYC).", "r²SCAN single point with band energies, 3 runs (36 atoms, 24 k-points): from 21 s (bands at 31 k-points) to 31 s (bands at 65 k-points) on 16 vCPUs (AMD EPYC), summing to 76 s.", "r²SCAN+SOC single point with band energies, 2 runs (36 atoms, 16 k-points): 42 s (bands at 15 k-points) and 45 s (with a search for the band edges over many further k-points) on 16 vCPUs (AMD EPYC).", "Together these used 66 vCPU-minutes."]}}